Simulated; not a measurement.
{"formula": "PdSn4", "space_group": "Ccce", "property": "Raman spectrum", "method": {"name": "harmonic modes at Γ, from force constants by perturbation theory in r²SCAN", "program": "The DFT code, with our own scripts for the modes and their symmetries", "known_error": "In our tests on 8 metals, half of 23 measured Raman lines were met within 2.1%, but three were 13 to 15% off."}, "notes": ["The lines' areas aren't calculated.", "The k-points can move a metal's low modes far: in our tests a denser mesh raised one by half in one metal, and made a large imaginary one real in another.", "The values leave out spin–orbit coupling.", "The remaining notes are on the crystal's structure and ground state.", "r²SCAN puts grey tin, the reference for Sn, about 0.1 eV per atom too far below white tin, the metal (against the real difference in Mehl et al., arXiv:2010.07168). So a metal's formation energy can be about 0.1 eV too high for each Sn atom, as our fit to measured intermetallics also finds, with a wide scatter. That changes its energy above the hull only where elemental Sn is a competing phase."], "caution": "Some of these results are doubtful; see the notes after them.", "values": {"lines_allowed_by_symmetry": 15, "strongest_line_cm-1": null, "strongest_line_percent_of_area": null, "strongest_line_efficiency_1e-9_per_cm_per_sr": null, "total_efficiency_1e-9_per_cm_per_sr": null, "lines": [{"frequency_cm-1": 41, "symmetry": "B3g", "kinetic_energy_and_motion": "Sn 100%"}, {"frequency_cm-1": 60, "symmetry": "B1g", "kinetic_energy_and_motion": "Sn 97%"}, {"frequency_cm-1": 65, "symmetry": "B2g", "kinetic_energy_and_motion": "Sn 58%, Pd 42%"}, {"frequency_cm-1": 74, "symmetry": "B2g", "kinetic_energy_and_motion": "Sn 95%"}, {"frequency_cm-1": 77, "symmetry": "Ag", "kinetic_energy_and_motion": "Sn 100%"}, {"frequency_cm-1": 85, "symmetry": "B3g", "kinetic_energy_and_motion": "Sn 72%, Pd 28%"}, {"frequency_cm-1": 90, "symmetry": "B3g", "kinetic_energy_and_motion": "Sn 95%"}, {"frequency_cm-1": 92, "symmetry": "Ag", "kinetic_energy_and_motion": "Sn 100%"}, {"frequency_cm-1": 93, "symmetry": "B1g", "kinetic_energy_and_motion": "Sn 84%, Pd 16%"}, {"frequency_cm-1": 111, "symmetry": "B1g", "kinetic_energy_and_motion": "Sn 72%, Pd 28%"}, {"frequency_cm-1": 126, "symmetry": "B2g", "kinetic_energy_and_motion": "Sn 100%"}, {"frequency_cm-1": 135, "symmetry": "Ag", "kinetic_energy_and_motion": "Sn 100%"}, {"frequency_cm-1": 144, "symmetry": "B2g", "kinetic_energy_and_motion": "Pd 53%, Sn 47%"}, {"frequency_cm-1": 149, "symmetry": "B3g", "kinetic_energy_and_motion": "Pd 67%, Sn 33%"}, {"frequency_cm-1": 157, "symmetry": "B1g", "kinetic_energy_and_motion": "Pd 53%, Sn 47%"}], "optical_modes_by_where_symmetry_allows_them": {"Raman": "3Ag + 4B1g + 4B2g + 4B3g", "infrared": "3B1u + 3B2u + 3B3u", "neither Raman nor infrared": "3Au"}}, "structure": {"origin_choice": 2, "cell": {"a": 6.478, "b": 11.571, "c": 6.441}, "sites": [["Pd", "4a", 0, 0.25, 0.25], ["Sn", "16i", 0.1708, 0.1243, 0.5807]], "relaxed_in": "r²SCAN", "starting_structure": "a measured one from the Crystallography Open Database"}, "ground_state": {"method": "r²SCAN", "program": "dft", "energy_above_hull_meV_per_atom": 55, "magnetic_order": "none"}, "notes_on_the_results": {"notes": ["In r²SCAN the crystal has no gap, so any laser would be in resonance.", "A separate calculation of its harmonic spectrum, by frozen waves, found no imaginary mode at its own wavevectors."]}, "run_times": {"this_property": ["r²SCAN DFPT Γ-point phonons with their ground state (10 atoms, 448 k-points): 14 min on 16 vCPUs (AMD EPYC)."]}}